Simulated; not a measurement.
{"formula": "LaYCo2Si2", "space_group": "P4mm", "property": "relaxed structure and formation energy", "method": {"name": "r²SCAN", "program": "dft", "known_error": "On magnetic metals in our tests, it missed measured formation enthalpies by 0.08 eV per atom and volumes by 2% on average. Its competing phases and elements may have used any of our builds. Put on one zero, their energies agreed within 0.13 meV per atom in nine of ten, but about one magnetic run in fifty ended in another state."}, "notes": ["A learned potential took the relaxation's first steps, and DFT finished it. No distortion of lower symmetry was looked for, except any that an order of spins or orbitals brings, so the crystal may be unstable against one.", "In our tests the cohesive energies of 22 transition metals missed by 0.4 eV per atom on average, and a compound carries its elements' errors in proportion.", "The states at the Fermi level are averaged over about 0.1 eV.", "A label such as Si1 counts that element's sites, in the structure's order.", "Our list of phases has no other structure of this formula, so none was compared.", "r²SCAN puts the magnetic metals Cr, Fe and Co too low in energy beside many of their compounds, so one that has been made can seem unstable, most of all where that element is among its competing phases. In our tests, the formation energies of CoSb, Co₂P, Zr₂Co, HfCo₂, FeGe, FeSi and Cr₃Si lay about 0.1 to 0.2 eV per atom above measured ones, but those of Pt's alloys with Cr or Fe (CrPt₃, FePt, FePt₃ and Fe₃Pt) lay about as far below.", "r²SCAN can give a metal moments that are too large, or that the real one lacks, and can choose the wrong order."], "caution": "Some of these results are doubtful; see the notes after them.", "structure": {"cell": {"a": 4.032, "c": 6.97}, "sites": [["La", "1a", 0, 0, 0], ["Y", "1b", 0.5, 0.5, 0.3839], ["Co", "2c", 0.5, 0, 0.674], ["Si", "1a", 0, 0, 0.5021], ["Si", "1b", 0.5, 0.5, 0.8408]], "relaxed_in": "r²SCAN", "before_relaxation": {"source": "a calculated one from the Open Quantum Materials Database", "space_group": "P4mm", "cell": {"a": 4, "c": 6.934}, "sites": [["La", "1a", 0, 0, 0], ["Y", "1b", 0.5, 0.5, 0.3705], ["Co", "2c", 0.5, 0, 0.6684], ["Si", "1a", 0, 0, 0.4936], ["Si", "1b", 0.5, 0.5, 0.8373]]}}, "values": {"formation_energy_eV_per_atom": -0.664, "energy_above_hull_meV_per_atom": 13, "cohesive_energy_eV_per_atom": 5.14, "band_gap_eV": 0.0, "states_at_fermi_level_per_eV_per_atom": 0.36, "unenhanced_sommerfeld_coefficient_mJ_per_K2_per_mol_of_atoms": 0.86, "density_g_per_cm3": 5.89, "volume_Å3_per_atom": 18.89, "magnetic_order": "antiferromagnetic", "kind_of_order_is_decided_in_this_method": false, "net_moment_μB_per_formula_unit": 0.0, "dimensions_of_bonding": 3, "is_polar": true, "nearest_neighbours_Å": {"Co–Si": 2.33, "Y–Co": 2.86, "La–Co": 3.04}, "neighbours": {"La": "4 Co at 3.04 Å, 6 Si (4 at 3.06, 1 at 3.47 and 1 at 3.50 Å), 4 Y at 3.91 Å and 4 La at 4.03 Å", "Y": "4 Co at 2.86 Å, 5 Si (4 at 2.97 and 1 at 3.18 Å) and 4 La at 3.91 Å [1 more Si at 3.79 Å]", "Co": "4 Si (2 at 2.33 and 2 at 2.35 Å), 4 Co at 2.85 Å, 2 Y at 2.86 Å and 2 La at 3.04 Å", "Si1": "4 Co at 2.35 Å, 4 Y at 2.97 Å and 2 La at 3.47 and 3.50 Å", "Si2": "4 Co at 2.33 Å and 4 La at 3.06 Å"}, "shortest_distances_of_other_pairs_Å": {"Si–Si": 3.7}, "lowest_mixture_of_other_formulas": [{"formula": "LaCoSi", "space_group": "P4/nmm", "share_of_atoms": 0.5, "formation_energy_eV_per_atom": -0.642, "structure_is_from": "the Materials Project"}, {"formula": "YCoSi", "space_group": "P4/nmm", "share_of_atoms": 0.5, "formation_energy_eV_per_atom": -0.712, "structure_is_by_analogy": true}], "energy_above_that_mixture_meV_per_atom": 13}, "notes_on_the_results": {"notes": ["The hull is built from a list of measured and predicted phases of these elements, in the same method. Most of those were relaxed by a learned potential and then loosely by DFT, which in a few left the potential's cell as it was. Where a further search of such a phase's structure and magnetic order ended lower and lowers the hull, that result counts.", "The formation energy is relative to double hcp La, hcp Y (ferromagnetic in r²SCAN, unlike the real metal; the moments lower that metal by about 40 meV per Y atom), ferromagnetic fcc Co (lower in r²SCAN than its usual form) and diamond Si.", "The magnetic order is undecided, since the lowest states are too close to rank with confidence.", "In its magnetic order, a distortion strains the crystal by up to 1.0%, which is averaged out in the structure that is given."]}, "run_times": {"relaxation_and_ground_state": ["The learned potential PET-OMat, first guess at the structure, which DFT may not use (6 atoms): 11 s on 4 vCPUs (AMD EPYC).", "r²SCAN single point, 10 runs: from 9 s (6 atoms, 384 k-points, light settings) to 39 s (12 atoms, 196 k-points, spin-polarised, light settings) on 4 vCPUs (AMD EPYC), summing to 3.4 min.", "r²SCAN single point, 6 runs (spin-polarised): from 12 s (12 atoms, 200 k-points, light settings) to 46 s (24 atoms, 96 k-points, light settings) on 16 vCPUs, summing to 2.5 min.", "r²SCAN relaxation, 2 runs (spin-polarised): 24 s (12 atoms, 192 k-points, 5 steps) and 25 s (6 atoms, 384 k-points, 10 steps) on 16 vCPUs (AMD EPYC).", "r²SCAN single point (24 atoms, 5×5×5 k-mesh, spin-polarised, light settings): 26 s on 16 vCPUs (AMD EPYC).", "r²SCAN single point with band energies (12 atoms, 360 k-points, bands at 184 k-points, spin-polarised): 42 s on 16 vCPUs (AMD EPYC).", "Together these used 85 vCPU-minutes."]}}